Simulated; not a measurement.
{"formula": "Co(BF4)2", "space_group": "C2/c", "property": "refractive index and optical absorption", "method": {"name": "r²SCAN+U+rVV10 by independent particles, moved to HSE06's gap, without excitons, local fields, phonons or spin–orbit coupling", "program": "dft", "known_error": "We have no test on magnets, and in our tests on 54 other crystals with direct gaps over 1.2 eV, it missed the refractive index measured below the gap by 3% on average."}, "notes": ["In a magnet one shift for all transitions is crude, and those within an ion's own shell, which colour many such crystals, are missing. Local fields would lower the index and the absorption most for light polarised perpendicular to its chains.", "The onsets share the error of HSE06's gap. In our tests on 44 magnetic insulators of 3d metals, HSE06 missed the measured gap, mostly an edge of absorption, by 0.7 eV on average, and was usually too wide.", "The remaining notes are on the crystal's structure and ground state.", "In our tests on five chlorides and bromides, the gap in r²SCAN with a U was up to 1.5 eV too narrow. We have tested no fluoride, whose gap may be several eV too narrow.", "r²SCAN+U+rVV10 can choose the wrong magnetic order, or give one to a crystal that really has none."], "caution": "The crystal's structure or ground state is in some doubt; see the notes after the results.", "structure": {"cell": {"a": 12.194, "b": 6.356, "c": 8.744, "beta": 132.51}, "sites": [["Co", "4e", 0, 0.0322, 0.25], ["B", "8f", 0.0896, 0.2585, 0.0351], ["F", "8f", 0.0599, 0.2053, 0.6436], ["F", "8f", 0.1064, 0.2345, 0.2125], ["F", "8f", 0.1303, 0.451, 0.0272], ["F", "8f", 0.1713, 0.0948, 0.0366]], "relaxed_in": "r²SCAN+U+rVV10 (U = 2.3 eV on Co)", "starting_structure": "a calculated one from the Alexandria database"}, "values": {"refractive_index_at_long_wavelengths": 1.4, "electronic_permittivity": 1.95, "refractive_index_at_589_nm": 1.4, "refractive_index_at_589_nm_by_polarisation": {"perpendicular to the bc plane": 1.39, "along b": 1.41, "along c": 1.41}, "birefringence_at_long_wavelengths": 0.019, "birefringence_at_589_nm": 0.02, "abbe_number": 110, "onset_of_direct_absorption_at_1_per_μm_eV": 6.06, "onset_above_band_gap_eV": 0.56, "onset_of_direct_absorption_at_10_per_μm_eV": 7.73, "direct_absorption_at_589_nm_per_μm": 0, "efficiency_of_an_ideal_solar_cell_0.5_μm_thick_by_direct_absorption_percent": 0.0}, "ground_state": {"method": "r²SCAN+U+rVV10", "program": "dft", "energy_above_hull_meV_per_atom": 11, "magnetic_order": "ferromagnetic", "kind_of_order_is_decided_in_this_method": false}, "notes_on_the_results": {"notes": ["Every transition is moved up by 1.17 eV, which makes the least direct gap 5.51 eV, as in HSE06. That is also its band gap.", "The transition across r²SCAN+U+rVV10's least direct gap, at Γ, is forbidden or nearly so: its Kane energy 2|p|²/m is under 0.01 eV. No transition at that point up to 3.0 eV higher has a mean Kane energy of 1 eV.", "Direct absorption that is under 1 per μm, but can still matter in a thick piece, begins at the least direct gap of 5.51 eV.", "Some polarisation reaches 1 per μm at 5.67 eV, and each has done so by 7.13 eV. But they don't all reach it at once until 7.66 eV.", "Up to 13 eV, the mean ε₂, smoothed, has a peak of 0.36 at 8.8 eV.", "The remaining notes are on the crystal's structure and ground state.", "Started from a learned potential's guess instead, DFT relaxes the crystal into another form, with space group C2/c and 10.73 Å³ per atom, which is 33 meV per atom lower, and which the energy above the hull doesn't count.", "The magnetic order is undecided, since the lowest states are too close to rank with confidence.", "The gap depends on the order: in r²SCAN+U+rVV10 and on the same k-points, another state, with opposed spins and no net moment, has a gap that is 0.06 eV wider."]}, "run_times": {"this_property": ["HSE06 single point with band energies (22 atoms, 3×3×3 k-mesh, bands at 5 k-points, spin-polarised): 38 s on 16 vCPUs (AMD EPYC).", "r²SCAN+U+rVV10 single point with independent-particle optics, 2 runs (22 atoms, 144 k-points, spin-polarised): 44 s (1 k-point for the optics, 46 empty bands) and 9.7 min (68 empty bands) on 16 vCPUs (AMD EPYC).", "Together these used 3.0 vCPU-hours."]}}